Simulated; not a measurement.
{"conductor": "Mo (bcc)", "boundary": "Σ5 (001) twist boundary", "disorientation_deg": 36.9, "guest": "Sc", "series": ["The resistance that guests add to the Σ5 (001) twist boundary of Mo (bcc)", "The resistance that Sc adds to conductors' grain boundaries"], "method": "Landauer transmission at zero bias between two semi-infinite perfect crystals, from plane-wave PAW DFT in our DFT code, in r²SCAN, PBEsol and LAK (the meta-GGA of Lebeda, Aschebrock and Kümmel), all on one structure. The junction's potential comes from a slab of 166 atoms, with about 15 Å or more of each crystal, k-points that span 38 Å or more, a Gaussian smearing of 0.1 eV and no search for lower electronic states. Each crystal's potential comes from a bulk run of its own. The plane waves fade out smoothly around 450 eV in r²SCAN, 300 eV in PBEsol and 570 eV in LAK. The conductance per area, G, is averaged over the electrons' energies at 300 K, with the atoms at rest, and is summed over 630 inequivalent k-points in r²SCAN, which the program refined. With G₁ and G₂ the perfect crystals' ballistic conductances, the specific resistance is 1/G − (1/G₁ + 1/G₂)/2, a formula that takes the arriving electrons' directions to be randomised. 1 fΩ m² is 10⁻¹⁵ Ω m². Those sizes and methods are of the cell with 2.01 guests per nm². The clean boundary has the same cutoffs, in its own repeat.", "structure_found_by": "The clean boundary is flat, ordered and at 0 K. 1,030 trials on interatomic potentials, ranked by the learned potential PET-MAD, proposed its forms. r²SCAN relaxed the best in a periodic bicrystal, whose boundaries are about 13 Å apart, and this is the lowest that ended soundly, or the simplest that ties with it. It was then set between two perfect crystals at r²SCAN's lattice, which were held at the offset of that bicrystal's grains, and r²SCAN relaxed the 21 Å between them again, in a slab with about 7 Å or more of each. At 1.01 guests per nm², a learned potential proposed the guest's sites, r²SCAN relaxed 7 of them, and the lowest sound one was taken. Each denser cell starts from that site in a smaller repeat, with no new search, so it needn't be the lowest form at its coverage, and whether it would form wasn't calculated. Every cell was relaxed as a bicrystal with guests at one of its two boundaries, whose grains could part and slide, and then between perfect crystals as the clean one was. The guests are an ordered array, and not a random one. The dilute guest had no moment over 0.1 μB, so no cell has spin.", "tests": "On 15 ordered grain boundaries in 11 conductors, 25 Å of each crystal in the slab changed the resistance by at most 0.5%. Relaxing a region about 10 Å thicker around each of those boundaries changed its resistance by at most 2%. As a second code, SIESTA with TBtrans repeated 200 of our smaller ordered boundaries in PBEsol, on the same structures and by the same formula. Of those, 95 had a guest, and 183 were drawn at random. It gave no result on 2 more. Our DFT code's whole resistance differed from SIESTA's by a median 1.3%, and by at most 20%. In seven null tests, in which the guest was the host's own atom in a shaken supercell, the resistance came within 1.5% of the clean boundary's, and our margin for a real change is twice that. Without the refined run, what the guests add in the main method moved by a median 0.2% of the clean boundary's resistance, and by at most 3%, in 51 cells of 19 cases. A null test at copper's coherent twin was then 3.6% off, so without that run the margin is 7% at a boundary that reflects under a tenth.", "lab_check": "We found no usable measurement of what a known amount of an impurity adds to a boundary's resistance. On elemental metals' clean boundaries this method missed its lab check, as in earlier studies, since real polycrystals resisted up to several times as much.", "the_dilute_site": {"about": "In r²SCAN, PBEsol and RPBE, on r²SCAN's structures, scaled to each method's lattice, at a fixed length and at 0 K. A negative energy favours the boundary over the guest's lowest site in the bulk. In 20 tests, twice the area moved such an energy by about 0.04 eV on average (3 to 6% of the mean size), and by 0.2 eV at most. The lab check above isn't of these energies.", "sort": "in place of Mo", "distance_from_the_boundary's_plane_A": 0.0, "segregation_energy_eV": {"r²SCAN": -0.45, "PBEsol": -0.33, "RPBE": -0.4}}, "by_coverage": [{"guests_per_nm2": 1.01, "guests'_spacing_along_their_rows_and_between_those_A": [10.0, 9.9], "doubts": ["Some of these results are doubtful; see the notes after them."], "results": {"r²SCAN": {"specific_resistance_fOhm_m2": 1.14, "conductance_per_fOhm_m2": 0.5125, "perfect_crystal's_ballistic_conductance_per_fOhm_m2": 1.24, "percent_of_channels_reflected": 58.5, "percent_that_must_reflect_for_want_of_a_channel_at_the_same_wavevector_of_this_cell": 4.0, "program's_estimate_of_the_k_sum's_error_in_the_conductance_percent": 0.8}, "PBEsol": {"specific_resistance_fOhm_m2": 1.09, "conductance_per_fOhm_m2": 0.533, "perfect_crystal's_ballistic_conductance_per_fOhm_m2": 1.27, "percent_of_channels_reflected": 58.1, "percent_that_must_reflect_for_want_of_a_channel_at_the_same_wavevector_of_this_cell": 4.0, "program's_estimate_of_the_k_sum's_error_in_the_conductance_percent": 0.8}, "LAK": {"specific_resistance_fOhm_m2": 1.21, "conductance_per_fOhm_m2": 0.4876, "perfect_crystal's_ballistic_conductance_per_fOhm_m2": 1.2, "percent_of_channels_reflected": 59.2, "percent_that_must_reflect_for_want_of_a_channel_at_the_same_wavevector_of_this_cell": 3.0, "program's_estimate_of_the_k_sum's_error_in_the_conductance_percent": 0.7}}, "clean_boundary's_specific_resistance_fOhm_m2": {"r²SCAN": 1.12, "PBEsol": 1.07, "LAK": 1.19}, "added_resistance_fOhm_m2": {"r²SCAN": 0.03, "PBEsol": 0.02, "LAK": 0.03}, "added_as_percent_of_the_clean": {"r²SCAN": 2, "PBEsol": 2, "LAK": 2}, "agreement": "The change is within our margin of 3% in every method.", "in_r²SCAN": {"guest's_neighbours_within_1.25_times_its_shortest_bonds_A": {"Mo": [2.76, 2.76, 2.93, 2.94, 2.94, 2.94, 2.96, 2.96, 3.03, 3.03, 3.26, 3.26]}, "widening_over_the_clean_boundary_A": 0.05, "grains'_slide_from_the_start_A": 0.02, "largest_change_in_a_distance_under_3.5_A_from_the_start_A": 0.02, "guest's_Bader_charge_e": 1.43}, "notes_on_the_results": {"doubts": ["In r²SCAN and PBEsol and LAK this cell or the clean one lacks the second, refined self-consistent run, so their difference is less sure.", "In the transmission's longer slab r²SCAN leaves a force of 0.12 eV/Å on a relaxed atom."]}}, {"guests_per_nm2": 2.01, "guests'_spacing_along_their_rows_and_between_those_A": [7.0, 7.1], "doubts": ["Some of these results are doubtful; see the notes after them."], "results": {"r²SCAN": {"specific_resistance_fOhm_m2": 1.26, "conductance_per_fOhm_m2": 0.4833, "perfect_crystal's_ballistic_conductance_per_fOhm_m2": 1.24, "percent_of_channels_reflected": 60.9, "percent_that_must_reflect_for_want_of_a_channel_at_the_same_wavevector_of_this_cell": 7.0, "program's_estimate_of_the_k_sum's_error_in_the_conductance_percent": 0.9}, "PBEsol": {"specific_resistance_fOhm_m2": 1.2, "conductance_per_fOhm_m2": 0.5046, "perfect_crystal's_ballistic_conductance_per_fOhm_m2": 1.27, "percent_of_channels_reflected": 60.4, "percent_that_must_reflect_for_want_of_a_channel_at_the_same_wavevector_of_this_cell": 7.0, "program's_estimate_of_the_k_sum's_error_in_the_conductance_percent": 0.7}, "LAK": {"specific_resistance_fOhm_m2": 1.33, "conductance_per_fOhm_m2": 0.4606, "perfect_crystal's_ballistic_conductance_per_fOhm_m2": 1.2, "percent_of_channels_reflected": 61.5, "percent_that_must_reflect_for_want_of_a_channel_at_the_same_wavevector_of_this_cell": 6.5, "program's_estimate_of_the_k_sum's_error_in_the_conductance_percent": 0.8}}, "clean_boundary's_specific_resistance_fOhm_m2": {"r²SCAN": 1.12, "PBEsol": 1.07, "LAK": 1.19}, "added_resistance_fOhm_m2": {"r²SCAN": 0.14, "PBEsol": 0.13, "LAK": 0.15}, "added_as_percent_of_the_clean": {"r²SCAN": 13, "PBEsol": 12, "LAK": 12}, "agreement": "All 3 methods with a value have it raise the resistance, by 12% to 13%.", "in_r²SCAN": {"guest's_neighbours_within_1.25_times_its_shortest_bonds_A": {"Mo": [2.77, 2.77, 2.94, 2.94, 2.94, 2.94, 2.96, 2.96, 3.03, 3.03, 3.24, 3.24]}, "widening_over_the_clean_boundary_A": 0.09, "grains'_slide_from_the_start_A": 0.05, "largest_change_in_a_distance_under_3.5_A_from_the_start_A": 0.07, "guest's_Bader_charge_e": 1.43}, "notes_on_the_results": {"doubts": ["In r²SCAN and PBEsol and LAK this cell or the clean one lacks the second, refined self-consistent run, so their difference is less sure.", "In the transmission's longer slab r²SCAN leaves a force of 0.12 eV/Å on a relaxed atom."]}}], "the_boundary": {"about": "In r²SCAN, for the clean boundary in the periodic bicrystal. A bond joins atoms within 3.8 Å. An atom is disturbed if its neighbours lie, as a root mean square, over a tenth of the shortest bond from their places in either grain.", "lattice_constants_A": [3.151, 3.151, 3.151], "energy_J_m2": 2.285, "excess_volume_A3_per_A2": 0.18, "repeat's_area_A2": 49.6, "the_boundary's_plane_is": "no mirror or glide plane", "disturbed_atoms_per_nm2": 36.3, "net_bonds_missing_per_nm2": 8.1, "shortest_distances_A": {"bicrystal": {"Mo–Mo": 2.51}, "bulk": {"Mo–Mo": 2.73}}}, "structure_at_2.01_guests_per_nm2": {"guest's_place_among_the_atoms_between_counted_from_0": 32, "repeat_in_the_plane_A": [[4.9818, -4.9818, 0.0], [4.9818, 4.9818, 0.0]], "lower_crystal": {"fills_the_heights_below_A": 2.611, "vectors_A": [[2.9891, -0.9964, 0.0], [0.9964, 2.9891, 0.0], [-1.9927, -0.9964, 1.5754]], "atoms_A": [["Mo", 1.496, -0.497, 6.55]]}, "atoms_between_A": [["Mo", 5.482, 1.494, 3.405], ["Mo", 1.496, -0.498, 3.405], ["Mo", 2.494, 2.491, 3.408], ["Mo", 8.471, 0.499, 3.408], ["Mo", 4.487, -1.495, 3.405], ["Mo", 3.489, 0.502, 4.964], ["Mo", 4.488, 3.489, 4.973], ["Mo", 5.483, -3.485, 4.963], ["Mo", 6.479, -0.497, 4.975], ["Mo", 2.498, -2.489, 4.966], ["Mo", 1.493, -0.496, 6.552], ["Mo", 4.487, -1.494, 6.553], ["Mo", 2.496, 2.492, 6.56], ["Mo", 5.484, 1.494, 6.561], ["Mo", 8.471, 0.495, 6.562], ["Mo", 5.484, -3.491, 8.098], ["Mo", 3.488, 0.504, 8.099], ["Mo", 2.5, -2.486, 8.109], ["Mo", 4.49, 3.483, 8.141], ["Mo", 6.481, -0.488, 8.155], ["Mo", 4.51, -1.515, 9.689], ["Mo", 1.487, -0.496, 9.698], ["Mo", 5.483, 1.491, 9.706], ["Mo", 7.495, -2.451, 9.707], ["Mo", 8.464, 0.47, 9.708], ["Mo", 5.481, -3.445, 11.133], ["Mo", 3.478, 0.445, 11.139], ["Mo", 2.586, -2.446, 11.197], ["Mo", 4.587, 3.363, 11.33], ["Mo", 6.347, -0.374, 11.388], ["Mo", 8.487, 0.225, 12.741], ["Mo", 7.422, -2.298, 12.751], ["Sc", 1.409, -0.134, 13.143], ["Mo", 4.545, -1.98, 13.143], ["Mo", 4.227, 0.898, 13.534], ["Mo", 6.75, 1.963, 13.544], ["Mo", 6.15, -0.177, 14.897], ["Mo", 4.906, 3.044, 14.955], ["Mo", 4.079, -3.938, 15.089], ["Mo", 1.988, 1.935, 15.146], ["Mo", 3.08, -1.044, 15.152], ["Mo", 6.995, 1.939, 16.577], ["Mo", 4.074, 0.971, 16.578], ["Mo", 8.016, -1.041, 16.58], ["Mo", 1.047, -0.056, 16.587], ["Mo", 5.009, -2.015, 16.597], ["Mo", 6.036, -0.042, 18.131], ["Mo", 5.026, 2.948, 18.144], ["Mo", 4.039, -4.024, 18.176], ["Mo", 2.047, 1.946, 18.186], ["Mo", 3.034, -1.039, 18.187], ["Mo", 7.02, 1.947, 19.723], ["Mo", 8.019, -1.039, 19.724], ["Mo", 4.035, 0.955, 19.725], ["Mo", 5.03, -2.037, 19.732], ["Mo", 1.046, -0.049, 19.733], ["Mo", 3.039, -1.04, 21.322], ["Mo", 2.045, 1.948, 21.321], ["Mo", 6.027, -0.044, 21.31], ["Mo", 5.031, 2.946, 21.312], ["Mo", 4.035, -4.026, 21.319], ["Mo", 7.023, 1.949, 22.878], ["Mo", 1.044, -0.044, 22.881], ["Mo", 5.029, -2.035, 22.88], ["Mo", 4.033, 0.954, 22.877], ["Mo", 8.018, -1.04, 22.88]], "upper_crystal": {"fills_the_heights_above_A": 23.674, "vectors_A": [[2.9891, 0.9964, 0.0], [-0.9964, 2.9891, 0.0], [-0.9964, -1.9927, 1.5754]], "atoms_A": [["Mo", 4.034, 0.952, 19.735]]}}, "run_times": ["r²SCAN relaxation between two leads, in our DFT code (106 atoms): 16 s on one H200.", "r²SCAN relaxation of a bicrystal and its third vector, in our DFT code, 4 runs (82 to 164 atoms): 91 to 400 s each on 32 vCPUs (AMD EPYC 9755, Intel Xeon).", "r²SCAN relaxation between two leads, in our DFT code, 2 runs (106 to 212 atoms): 303 to 1,227 s each on 32 vCPUs (AMD EPYC 9755, Intel Xeon).", "r²SCAN transmission in our DFT code (332 atoms): 678 s on one H100.", "PBEsol transmission in our DFT code (332 atoms): 544 s on one H100.", "LAK transmission in our DFT code, 2 runs (166 to 332 atoms): 234 to 990 s each on one H100.", "r²SCAN transmission in our DFT code, 2 runs (166 atoms): 2,010 to 4,591 s each on 32 vCPUs (AMD EPYC, AMD EPYC 9755).", "PBEsol transmission in our DFT code, 2 runs (166 atoms): 2,602 to 4,577 s each on 32 vCPUs (AMD EPYC, AMD EPYC 9755).", "LAK transmission in our DFT code (166 atoms): 2,631 s on 32 vCPUs (AMD EPYC)."]}